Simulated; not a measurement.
{"formula": "Ba2Rh3", "space_group": "P-3m1", "property": "electric field gradients and quadrupole couplings", "method": {"name": "r²SCAN+rVV10", "program": "dft", "known_error": "In our tests on 74 crystals, none a known magnet or with a U, 83 quadrupole couplings lay typically 10% from the measured ones, but small ones can be far off, and in four salts with nearly degenerate d orbitals Fe's Mössbauer splittings were mostly 1.6 to 3 times too large."}, "notes": ["The gradients are those of the magnetic state, whose order, uneven filling of the orbitals or slight distortion can give a site a gradient or an asymmetry that the structure's symmetry forbids.", "The remaining notes are on the crystal's structure and ground state.", "r²SCAN+rVV10 can give a metal moments that are too large, or that the real one lacks, and can choose the wrong order."], "caution": "Some of these results are doubtful; see the notes after them.", "values": {"sites": null}, "structure": {"cell": {"a": 4.452, "c": 9.088}, "sites": [["Ba", "2d", "1/3", "2/3", 0.2692], ["Rh", "1a", 0, 0, 0], ["Rh", "2d", "1/3", "2/3", 0.9552]], "relaxed_in": "r²SCAN+rVV10", "starting_structure": "a calculated one from the Alexandria database"}, "ground_state": {"method": "r²SCAN+rVV10", "program": "dft", "energy_above_hull_meV_per_atom": 67, "magnetic_order": "ferromagnetic"}, "notes_on_the_results": {"notes": ["The gradients are for atoms at rest. Vzz is the tensor's principal value of largest size, in 10²¹ V/m², and η its asymmetry. C_Q is the size of eQVzz/h, for ¹³⁷Ba, which has spin 3/2 and Q = +236 mb (Stone, IAEA, INDC(NDS)-0833, 2021). A site's number counts its element's sites in the structure's order. None is given as a value, since a gradient at Ba didn't settle.", "The gradient at Ba didn't settle, since its Vzz of about −0.93 changes by 2.20 on a coarser mesh of k-points.", "Vzz at other sites: Rh1 −1.40, Rh2 +6.07. Vzz at Rh1 is unsure, since it changes much with the k-points.", "At another element's site that isn't called unsure, a coarser mesh of k-points may change the gradient by up to a quarter, or by 0.04 × 10²¹ V/m² where it is small.", "The remaining notes are on the crystal's structure and ground state.", "The crystal lies 67 meV per atom above another structure of this formula, one from OQMD in space group Cmce."]}, "run_times": {"this_property": ["r²SCAN+rVV10 single point with electric field gradients, 2 runs (5 atoms, spin-polarised): 32 s (1,372 k-points) and 48 s (2,916 k-points) on 16 vCPUs (AMD EPYC)."]}}